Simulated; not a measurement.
{"formula": "Ba2Pd3AuSb4", "space_group": "P-4m2", "property": "electric field gradients and quadrupole couplings", "method": {"name": "r²SCAN+rVV10", "program": "our DFT code", "known_error": "These runs use's own PAW data, which differ from the ground state's."}, "notes": ["The gradients are for atoms at rest. Vzz is the tensor's principal value of largest size. A coupling is the size of eQVzz/h, for the isotope's tabulated quadrupole moment Q (Stone, IAEA, INDC(NDS)-0833, 2021). A site's number counts its element's sites in the structure's order.", "Spin–orbit coupling is left out, which can move the gradients at and beside Au and Sb. In our tests it moved some heavy elements' by next to nothing, and Bi's in Bi₂Se₃ by over half."], "caution": "Some of these results are doubtful; see the notes after them.", "structure": {"cell": {"a": 4.773, "c": 10.787}, "sites": [["Ba", "2g", 0, 0.5, 0.2452], ["Pd", "1a", 0, 0, 0], ["Pd", "2g", 0, 0.5, 0.6197], ["Au", "1b", 0.5, 0.5, 0], ["Sb", "1c", 0.5, 0.5, 0.5], ["Sb", "1d", 0, 0, 0.5], ["Sb", "2g", 0, 0.5, 0.869]], "relaxed_in": "r²SCAN+rVV10", "starting_structure": "a calculated one from the Alexandria database"}, "values": {"sites": {"Ba": {"Vzz_1e21_V_per_m2": 1.44, "asymmetry": 0.86, "isotope": "137Ba", "quadrupole_coupling_size_MHz": 8.22, "highest_NQR_line_MHz": 4.59}, "Pd1": {"Vzz_1e21_V_per_m2": -0.9, "asymmetry": 0.0, "isotope": "105Pd", "quadrupole_coupling_size_MHz": 14.3, "highest_NQR_line_MHz": 4.3}, "Pd2": {"Vzz_1e21_V_per_m2": -1.83, "asymmetry": 0.25, "isotope": "105Pd", "quadrupole_coupling_size_MHz": 29.2, "highest_NQR_line_MHz": 8.65}, "Au": {"Vzz_1e21_V_per_m2": -2.49, "asymmetry": 0.0, "Vzz_axis": "along c", "isotope": "197Au", "quadrupole_coupling_size_MHz": 33.0, "highest_NQR_line_MHz": 16.5}, "Sb1": {"Vzz_1e21_V_per_m2": -22.8, "asymmetry": 0.0, "isotope": "121Sb", "quadrupole_coupling_size_MHz": 300, "highest_NQR_line_MHz": 90.0}, "Sb2": {"Vzz_1e21_V_per_m2": -22.8, "asymmetry": 0.0, "isotope": "121Sb", "quadrupole_coupling_size_MHz": 299, "highest_NQR_line_MHz": 89.7}, "Sb3": {"Vzz_1e21_V_per_m2": -6.97, "asymmetry": 0.38, "isotope": "121Sb", "quadrupole_coupling_size_MHz": 91.5, "highest_NQR_line_MHz": 26.7}}}, "ground_state": {"method": "r²SCAN+rVV10", "program": "our DFT code", "energy_above_hull_meV_per_atom": 10, "magnetic_order": "none"}, "notes_on_the_results": {"notes": ["By Löwdin's projections in our DFT code, Au's d orbitals hold 9.66 electrons, and dxy + dx²−y² − (dxz + dyz)/2 − dz² is +0.01, with z along the axis of Vzz. These counts move charge from anions to cations, so they compare only between sites with like neighbours, and to about 0.03 electron. A positive imbalance makes Vzz more positive, but uneven p orbitals, which aren't counted, often outweigh it.", "The gradient at Pd1 and Pd2 is what is left of large parts that cancel. In our repeats of gradients over 0.3 × 10²¹ V/m² that passed our other checks, our DFT code's and VASP's sizes differed by over a quarter at 3 of 36 sites of Pd.", "The gradient at Au is less sure than the known error says. Those of linear gold(I) were 11 to 38% too small, and those of square-planar gold(III) up to 1.9 mm/s off, most of all where the measured one is near zero.", "At Ba, Pd1, Pd2, Sb1, Sb2 and Sb3, a coarser mesh of k-points may change the gradient by up to a quarter, or by 0.04 × 10²¹ V/m² where it is small.", "Where the asymmetry is near 1, Vzz's sign and axis say little."]}, "run_times": {"this_property": ["Our DFT code, r²SCAN+rVV10 single point with electric field gradients (10 atoms, 1,620 k-points): 2.2 min on 4 vCPUs (Intel Xeon).", "Our DFT code, r²SCAN+rVV10 single point with electric field gradients on a coarser k-mesh as a check (10 atoms, 768 k-points): 2.5 min on 4 vCPUs (Intel Xeon).", "Our DFT code, r²SCAN+rVV10 single point (10 atoms, 384 k-points): 56 s on 4 vCPUs (AMD EPYC).", "Together these used 22 vCPU-minutes."]}}